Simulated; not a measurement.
{"formula": "MnNbS4", "space_group": "C2/m", "property": "magnetic ground state among collinear orders", "method": {"name": "r²SCAN+rVV10", "program": "dft", "known_error": "On metals of V to Ni other than oxides and halides in our tests, it told rightly whether a magnet has a net moment or is an antiferromagnet in 82 of 96, made strong magnets' net moments 14% too large on average, and gave moments to 13 of 22 that have no magnetic order. Its competing phases and elements may have used any of our builds. Put on one zero, their energies agreed within 0.13 meV per atom in nine of ten, but about one magnetic run in fifty ended in another state."}, "notes": ["The moments are spins alone, and a site's is that within a sphere whose radius is about 0.4 of its atom's shortest bond.", "A label such as S1 counts that element's sites, in the structure's order.", "The polarisation is averaged over about 0.1 eV.", "Moments that are too large can reverse the polarisation's sign, as they do in iron.", "In our tests, without rVV10, r²SCAN made most magnetic metals' net moments too large, a few by over half. A weak moment can be several times too large, and even a large one may not be real.", "Without a U, r²SCAN+rVV10 can turn an insulating sulfide or selenide with moments into a metal, as r²SCAN did GaV₄S₈ in our tests, though most such metals had no gap in HSE06 either."], "caution": "Some of these results are doubtful; see the notes after them.", "structure": {"cell": {"a": 12.9, "b": 3.441, "c": 5.93, "beta": 117.79}, "sites": [["Mn", "2a", 0, 0, 0], ["Nb", "2d", 0, 0.5, 0.5], ["S", "4i", 0.1246, 0, 0.4469], ["S", "4i", 0.3782, 0, 0.041]], "relaxed_in": "r²SCAN+rVV10", "starting_structure": "a calculated one from the Alexandria database"}, "values": {"magnetic_order": "ferromagnetic", "kind_of_order_is_decided_in_this_method": true, "net_moment_μB_per_formula_unit": 3.79, "magnetisation_T": 0.38, "site_moments_μB": {"Mn": 3.41, "Nb": 0.23, "S1": -0.04, "S2": -0.05}, "spin_polarisation_at_fermi_level_percent": 35, "list_of_orders": [{"order": "parallel spins", "energy_meV_per_magnetic_atom": 0}, {"order": "spins opposed in none of the Mn–Mn pairs at 3.44 Å, none at 5.93 Å and all at 6.64 Å", "energy_meV_per_magnetic_atom": 14.4}, {"order": "spins opposed in none of the Mn–Mn pairs at 3.44 Å, half at 5.93 Å and half at 6.64 Å", "energy_meV_per_magnetic_atom": 20}, {"order": "spins opposed in none of the Mn–Mn pairs at 3.44 Å, all at 5.93 Å and all at 6.64 Å", "energy_meV_per_magnetic_atom": 43}, {"order": "spins opposed in all of the Mn–Mn pairs at 3.44 Å, all at 5.93 Å and half at 6.64 Å", "energy_meV_per_magnetic_atom": 44}]}, "ground_state": {"method": "r²SCAN+rVV10", "program": "dft", "energy_above_hull_meV_per_atom": 74}, "notes_on_the_results": {"notes": ["By their coarse meshes of k-points, the list's energies can be several meV off.", "This is the lowest state found from 12 collinear starts. The list's distances and energies, per Mn, are from rougher runs with fewer k-points, on the structure relaxed from parallel spins. With the two compared states relaxed and with the full k-points, the best other state lies 14.5 meV per Mn higher. The list leaves out further states, from +45 up."]}}